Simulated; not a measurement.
{"formula": "BaMnMoO6", "space_group": "P312", "property": "magnetic ground state among collinear orders", "method": {"name": "r²SCAN+U (U = 1.7 eV on Mn and 2.7 eV on Mo)", "program": "dft", "known_error": "On oxides and halides with a U in our tests, it told rightly whether a magnet has a net moment or is an antiferromagnet in 158 of 184, missed measured ordered moments by 0.3 μB on average, and gave an order to 10 of 11 that really have none. Its competing phases and elements may have used any of our builds. Put on one zero, their energies agreed within 0.13 meV per atom in nine of ten, but about one magnetic run in fifty ended in another state."}, "notes": ["The moments are spins alone, and a site's is that within a sphere whose radius is about 0.4 of its atom's shortest bond.", "In our tests on oxides, the gap in r²SCAN with a U missed measured ones by 0.5 eV on average, and was about as often too wide as too narrow."], "caution": "Some of these results are doubtful; see the notes after them.", "structure": {"cell": {"a": 5.116, "c": 5.709}, "sites": [["Ba", "1a", 0, 0, 0], ["Mn", "1d", "1/3", "2/3", 0.5], ["Mo", "1f", "2/3", "1/3", 0.5], ["O", "6l", 0.002, 0.3957, 0.311]], "relaxed_in": "r²SCAN+U (U = 1.7 eV on Mn and 2.7 eV on Mo)", "starting_structure": "a calculated one from the Alexandria database"}, "values": {"magnetic_order": "ferromagnetic", "kind_of_order_is_decided_in_this_method": false, "net_moment_μB_per_formula_unit": 3.0, "magnetisation_T": 0.27, "site_moments_μB": {"Mn": 2.63, "Mo": 0.06}, "list_of_orders": [{"order": "parallel spins", "energy_meV_per_magnetic_atom": 0}, {"order": "spins opposed in none of the Mn–Mn pairs at 5.12 Å and all at 5.71 Å", "energy_meV_per_magnetic_atom": 0.1}, {"order": "spins opposed in 2/3 of the Mn–Mn pairs at 5.12 Å and all at 5.71 Å", "energy_meV_per_magnetic_atom": 0.6}, {"order": "spins opposed in 2/3 of the Mn–Mn pairs at 5.12 Å and none at 5.71 Å", "energy_meV_per_magnetic_atom": 0.7}]}, "ground_state": {"method": "r²SCAN+U", "program": "dft", "energy_above_hull_meV_per_atom": 80}, "notes_on_the_results": {"notes": ["By their coarse meshes of k-points, the list's energies can be several meV off.", "The lowest orders that were compared lie within 1 meV per magnetic atom of each other, so in this method the crystal would order only below about 10 K, if at all, unless other pairs of spins couple more strongly.", "The magnetic order is undecided, since the lowest states are too close to rank with confidence. One of them has opposed spins and no net moment, and the values are for another.", "This is the lowest state found from five collinear starts. The list's distances and energies, per Mn, are from rougher runs with fewer k-points, on the structure relaxed from parallel spins. With the full k-points, and relaxed only where that promised a gain, the best other state lies 0.1 meV per Mn higher. The gap depends on the order: in r²SCAN+U and on the same k-points, another state, with opposed spins and no net moment, has a gap that is 0.08 eV wider. In the rougher runs, an opposed order at +0.6 meV per Mn has a gap in r²SCAN+U that is 0.29 eV wider than parallel spins'. The list leaves out the state without moments, which lies at +3154."]}}